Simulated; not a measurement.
{"property": "XPS core-level shifts at a defect", "host": "bixbyite Sc₂O₃", "formula": "Sc2O3", "space_group": "Ia-3", "defect": "F on a site of O next to Mg on a site of Sc", "symbol": "F_O–Mg_Sc(0)", "charge": 0, "series": ["Core-level shifts of F in bixbyite Sc₂O₃", "Core-level shifts of Mg in bixbyite Sc₂O₃", "Core-level shifts of the host's atoms around a guest on a site of O next to Mg on a site of Sc in bixbyite Sc₂O₃"], "method": "Every value is calculated by DFT, and not measured, in the plane-wave PAW program VASP 6.6.1. The cell has 160 sites, on a lattice from r²SCAN in our DFT code, with one mean-value k-point, a cutoff of 410 eV and the PAW files F, Mg_GW, O and Sc_sv. The start is the lowest state of this charge in an earlier search of many sites, shapes and spins, in r²SCAN and HSE06. Its relaxation is in the meta-GGA r²SCAN, as a closed shell. That state's bonds, charges and core levels are used to choose at most three atoms, within 5.5 Å of the defect. On that structure, r²SCAN, the screened hybrid HSE06 and the GGA PBEsol give each one's binding energy as the difference of two total energies (ΔSCF), without and with a whole core hole. Its electron leaves the cell, the valence electrons relax, and the atoms and the other core electrons are held. The hole has no spin, and there is no spin–orbit coupling. Such an energy holds a constant of the PAW file, so only its shift is given, from a reference in the same supercell. Our own code aligns each cell with the perfect one by its far atoms' core levels, and takes out the potential of a charged defect's images, as Kumagai and Oba's point charges (Phys. Rev. B 89, 195205) in the crystal's calculated static permittivity. Bader charges are from critic2, with the smooth valence density summed in the whole density's basins, so they can differ from all-electron ones. The warm-ups start from neutral atoms' density, which in a charged cell draws a harmless warning from VASP's mixer (BRMIX).", "definitions": "A positive shift is to a higher binding energy. It's that between two peaks of one sample, with one Fermi level, in the limit of few defects. A defect that moves the Fermi level also moves all the peaks together, which isn't counted. A charged defect's own potential is counted, with no screening by free carriers or by a nearby defect of the other sign. The initial-state part is from the Kohn–Sham core level in the ground state, and the screening part is the rest, which is negative where the electrons screen the hole better than at the reference. The final state is the one that an SCF with a closed shell reached, and there are no satellites, widths or intensities. Few atoms lie beside a dilute defect, so a shift doesn't show that its peak could be seen. A small v is a vacancy.", "lab_check": "This method missed its lab check, whose mark was a mean miss of 25%. On 36 shifts of a host's atom with one or two known bonds changed, r²SCAN's mean miss was 0.63 eV, or 56% of the measured shifts' mean size (59% in HSE06 and 52% in PBEsol). Of the 34 that were measured at 0.3 eV or more, it gave 33 the right sign and 1 almost no shift, but it gave the smaller shift of Si–H in silicon the wrong sign. All are lines of O, C, Si, Ge or As, so no metal's line was checked, and none was measured at a lone defect in a bulk crystal. They are of the same bond at a surface, at an interface or in a film, where its strain, screening and charge differ. Our shift was too large in 13 of the 14 where our defect was charged (mostly O–H), and too small in 15 of the 22 where it was neutral. On 6 shifts between two forms of a guest, mostly in heavily doped or implanted samples, r²SCAN's mean miss was 2.55 eV (89%), with every sign right. Most of that miss is from two shifts in SiO₂ between forms of opposite charge, which it made about 2.5 times too large.", "known_error": "In our tests in r²SCAN, a cell about twice as large moved 35 shifts at 16 charged defects by a mean 0.02 eV (1.5% of their mean size) and at most 0.08, and 12 shifts at 6 neutral ones by a mean 0.04 eV (6%) and at most 0.15, at a deep defect in silicon. A cutoff of 600 eV with harder PAW files for the light elements moved 20 shifts by a mean 0.01 eV (0.7%). Like atoms' core levels in the perfect cells differ by up to 0.04 eV, and mostly by under 0.01, so a shift of under 0.1 eV means little. Searching 61 defects again, with three times the random moves, found a lower state at 7 of their 183 stable charges (4%).", "notes": ["In our test on one pair of gas molecules, the frozen core of this PAW file for Mg made the Mg 2p shift 13% larger than all-electron ΔSCF's in PySCF."], "lines": [{"line": "F 1s", "atom": "F1", "which": "the defect's own F", "neighbours_in_r²SCAN": "3 Sc at 2.17 to 2.28 Å, 1 Mg at 2.20 Å and 5 O at 2.68 to 2.76 Å", "Bader_charge_in_r²SCAN_e": -0.85, "against": "the line of F_O(+1) in the same crystal", "shift_eV": {"r²SCAN": -0.45, "HSE06": -0.51, "PBEsol": -0.42}, "agreement_between_methods": "The three methods agree on the sign. They span 0.09 eV, or 20% of their mean size.", "parts_in_r²SCAN_eV": {"initial_state": -0.51, "screening": 0.06}, "alignment_and_images_included_in_r²SCAN_eV": -0.24, "reference_sites_in_r²SCAN": [{"neighbours": "4 Sc at 2.18 to 2.31 Å and 5 O at 2.69 to 2.75 Å", "Bader_charge_e": -0.84}]}, {"line": "Mg 2p", "atom": "Mg2", "which": "the defect's own Mg", "neighbours_in_r²SCAN": "5 O at 2.04 to 2.11 Å and 1 F at 2.20 Å", "Bader_charge_in_r²SCAN_e": 1.7, "against": "the line of Mg_Sc(-1) in the same crystal", "shift_eV": {"r²SCAN": 0.44, "HSE06": 0.48, "PBEsol": 0.42}, "agreement_between_methods": "The three methods agree on the sign. They span 0.06 eV, or 13% of their mean size.", "parts_in_r²SCAN_eV": {"initial_state": 0.41, "screening": 0.03}, "alignment_and_images_included_in_r²SCAN_eV": 0.2, "reference_sites_in_r²SCAN": [{"neighbours": "6 O at 2.13 Å", "Bader_charge_e": 1.69}]}, {"line": "Sc 2p", "atom": "Sc8", "which": "the Sc whose bonds the defect changes most, or one of several such, which is on or near a site of its own, 2.2 Å from the nearest part of the defect", "neighbours_in_r²SCAN": "5 O at 2.05 to 2.15 Å and 1 F at 2.17 Å", "Bader_charge_in_r²SCAN_e": 2.07, "against": "the line of Sc on the same kind of site in the perfect crystal", "shift_eV": {"r²SCAN": 0.21, "HSE06": 0.24, "PBEsol": 0.19}, "shift_from_the_mean_line_of_all_its_sites_eV": {"r²SCAN": 0.19, "HSE06": 0.21, "PBEsol": 0.17}, "agreement_between_methods": "The three methods agree on the sign. They span 0.05 eV, or 23% of their mean size.", "parts_in_r²SCAN_eV": {"initial_state": 0.2, "screening": 0.01}, "alignment_and_images_included_in_r²SCAN_eV": -0.03, "reference_sites_in_r²SCAN": [{"share": 0.25, "neighbours": "6 O at 2.12 Å", "Bader_charge_e": 2.08, "shift_from_the_mean_eV": 0.07}, {"is_this_atom's": true, "share": 0.75, "neighbours": "6 O at 2.08 to 2.16 Å", "Bader_charge_e": 2.07, "shift_from_the_mean_eV": -0.02}]}], "structure_in_r²SCAN": {"shape": "One F lies on a 4-fold site of O, with 3 Sc at 2.17 to 2.28 Å, 1 Mg at 2.20 Å and 5 O at 2.68 to 2.76 Å. One Mg lies on a 6-fold site of Sc, with 5 O at 2.04 to 2.11 Å and 1 F at 2.20 Å. Those two atoms are 2.20 Å apart. The site of Sc that holds Mg is of kind 1 of 2, which has 6 O at 2.12 Å in the perfect crystal.", "largest_force_eV_per_Å": 0.03, "triplet_above_the_closed_shell_at_this_structure_and_k_point_eV": 4.62, "nearest_and_most_shifted_atoms": {"columns": "atom, x, y and z (Å from the defect's middle), Bader charge (e), and initial-state shift (eV; F 1s, Mg 2p, O 1s and Sc 2p) from its own site in the perfect crystal, or for one of the defect's own atoms from its reference", "rows": ["F1 0.457 -0.747 -0.669 -0.85 -0.51", "Mg2 -0.457 0.747 0.669 +1.70 +0.41", "O3 -1.392 2.080 1.901 -1.41 -0.34", "O4 0.875 -0.274 1.940 -1.41 -0.24", "O5 0.964 1.915 -0.359 -1.41 -0.24", "O6 -1.815 -0.616 1.531 -1.41 -0.34", "O7 -1.720 1.596 -0.794 -1.41 -0.34", "Sc8 -0.486 -1.847 -2.286 +2.07 +0.20", "Sc9 2.089 -1.445 0.675 +2.08 +0.18", "Sc10 1.705 0.732 -1.883 +2.07 +0.11", "O11 0.958 -0.633 -3.315 -1.39 +0.10", "O12 3.141 -0.289 -0.777 -1.39 +0.12", "O13 -1.342 -2.837 -0.710 -1.38 +0.12", "Sc14 -2.872 2.750 0.595 +2.07 -0.14", "Sc15 -2.525 0.663 3.029 +2.07 -0.12", "O16 0.969 -2.961 1.520 -1.38 +0.04", "O17 -1.826 -2.969 -3.400 -1.37 +0.16"]}, "references": {"F_O(+1)": "One F lies on a 4-fold site of O, with 4 Sc at 2.18 to 2.31 Å and 5 O at 2.69 to 2.75 Å.", "Mg_Sc(-1)": "One Mg lies on a 6-fold site of Sc, with 6 O at 2.13 Å. The site of Sc that holds Mg is of kind 1 of 2, which has 6 O at 2.12 Å in the perfect crystal."}, "primitive_cell_Å": ["4.9169 4.9169 4.9169", "4.9169 -4.9169 -4.9169", "-4.9169 4.9169 -4.9169"], "supercell_matrix": [[1, 2, 1], [-2, -1, -1], [-1, 0, 1]], "nearest_image_Å": 13.9}, "run_times": ["r²SCAN relaxation in VASP, with core levels and a triplet's single point, 3 runs (160 atoms): 729 to 1,519 s each on 16 vCPUs (AMD EPYC, Intel Xeon).", "r²SCAN relaxation of the perfect cell in VASP, with core levels (160 atoms): 527 s on 16 vCPUs (AMD EPYC).", "r²SCAN single point in VASP, and its Bader charges in critic2, 4 runs (160 atoms): 210 to 463 s each on 16 vCPUs (AMD EPYC, Intel Xeon).", "r²SCAN single points without a core hole and with each, in VASP, from a semilocal warm-up, 5 runs (160 atoms): 602 to 2,281 s each on 16 vCPUs (AMD EPYC).", "HSE06 single point without a core hole, in VASP, from a semilocal warm-up, 4 runs (160 atoms): 1,793 to 2,278 s each on 16 vCPUs (AMD EPYC, Intel Xeon).", "HSE06 single point with a core hole, in VASP, from a semilocal warm-up, 8 runs (160 atoms): 1,684 to 2,953 s each on 16 vCPUs (AMD EPYC, Intel Xeon).", "PBEsol single points without a core hole and with each, in VASP, from a semilocal warm-up, 5 runs (160 atoms): 275 to 1,525 s each on 16 vCPUs (AMD EPYC, Intel Xeon).", "PBEsol single point without a core hole, in VASP, from a semilocal warm-up (160 atoms): 157 s on 16 vCPUs (AMD EPYC)."]}